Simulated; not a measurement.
{"reaction": "GeCl3(OAc) → GeCl3 + OAc", "what": "Loss of OAc from (acetato)trichlorogermane as a radical, in the gas", "ligands": {"OAc": "acetato"}, "about": "Each species is calculated as one uncharged molecule in vacuum, in its lowest form found, whatever its form in a real solid, liquid or vapour. Molecules are chosen to fill series, and some have never been made.", "series": ["Loss of OAc from MCl3(OAc) as a radical, in the gas", "Loss of X from GeCl3X as a radical, in the gas"], "method": {"program": "The DFT code, in Gaussian basis sets, with all electrons and scalar relativity (X2C).", "structures": "Shapes, conformers and spins were searched with the learned potential OrbMol-v2. The lowest few of each spin were then relaxed in PBE0-D3(BJ), which also gave the harmonic vibrations. That used x2c-TZVPPall on C and H, and the energies' basis on other atoms.", "energies": "Single points on those structures, each with a search for lower electronic states, in x2c-TZVPPall (quadruple zeta from K on) with added diffuse functions, and with no counterpoise correction. Open shells are unrestricted, and so is a singlet where that lowers it. Each species has the spin that is lowest in ωB97M-V, which is the main method. ωB97M(2) is a double hybrid.", "CCSD(T)": "On restricted Hartree–Fock orbitals, in x2c-TZVPPall, plus MP2's change on going to x2c-QZVPPall with added diffuse functions. Hf to Hg instead have cc-pwCVTZ-PP and cc-pwCVQZ-PP, with core potentials. The valence is correlated, with any shells just under it, and the rest is frozen. It isn't extrapolated to a complete basis. Where CCSD(T)'s reference wasn't Hartree–Fock's lowest determinant, both runs of MP2 kept that reference, by maximum overlap. ", "thermal_terms": "An ideal gas at 1 bar, of rigid rotors with PBE0-D3(BJ)'s unscaled harmonic vibrations. The entropy of modes under about 100 cm⁻¹ is damped by Grimme's formula. Only one conformer counts, so entropies and free energies of floppy molecules are rough. All the methods share these terms, and the spin–orbit shift.", "charges_and_bond_orders": "Intrinsic charges and spin populations come from the DFT code's own form of intrinsic atomic orbitals, and bond orders are Wiberg–Mayer indices in similar orbitals.", "spin_orbit_coupling": "Only degenerate radicals' first-order lowering is counted, from their PBE0 orbitals, or for a free atom from the DFT code's built-in PBE atom."}, "check_against_measurements": "This reaction counts as unchecked, as the check had too few cases like it. On 36 measured main-group bond enthalpies (nearly all to H, halogens or alkyls, and none of them to Ga or In), ωB97M-V is off by a mean of 10 kJ/mol (3.1%), and passes the marks that were set beforehand.", "check_of_the_search": "Of 139 random reactions that were searched again, with 2.5 times the effort and other random starts, 0 of 263 species and 2 of 32 saddles came out over 4 kJ/mol lower. The largest fall in a barrier was 41 kJ/mol (13%). The reaction enthalpies moved by a mean of 0.1 kJ/mol (0.04%). That leaves out 1 whose repeat hadn't ended.", "doubts": ["Some of these results are doubtful; see the notes after them."], "products_less_reactants": {"enthalpy_at_298_K_kJ_per_mol": {"ωB97M-V": 369.7, "PBE0-D3(BJ)": 341.6, "r²SCAN-D4": 323.0, "ωB97M(2)": 378.0, "CCSD(T)": 380.4}, "agreement": "The 5 values agree on its sign. They span 57 kJ/mol, or 16% of ωB97M-V's.", "its_parts_kJ_per_mol": {"ωB97M-V electronic energy": 381.0, "spin–orbit shift": 0.0, "PBE0-D3(BJ) zero-point energy": -12.5, "heating to 298 K": 1.2}, "PBE0-D3(BJ)_entropy_at_298_K_J_per_mol_K": 186, "ωB97M-V_Gibbs_energy_at_1_bar_kJ_per_mol": {"298 K": 314, "500 K": 275, "700 K": 237}, "D3(BJ)_dispersion's_part_of_PBE0's_value_kJ_per_mol": 11.2}, "the_broken_bond_in_PBE0-D3(BJ)": {"ligand": "OAc", "binds": "by 1 of its 2 possible donor atoms", "distances_Å": {"Ge–O": [1.789, 2.784]}, "sum_of_those_bonds'_orders": 0.73, "relaxed_force_constant_N_per_m": 312, "ligand's_intrinsic_charge_e": -0.42, "ligand's_Bader_charge_e": -0.62, "electronic_energy_to_part_the_unrelaxed_fragments_kJ_per_mol": 373, "their_relaxation_afterwards_kJ_per_mol": {"the rest": -5, "the ligand": -16}}, "ceilings_on_the_rate": {"method": "A rough ceiling, as no path was searched: the equilibrium constant, times the rate at which the two products would rejoin if every collision of hard spheres 5 Å across did so, and at most kT/h. A barrier to rejoining, a change of spin or the need to line up makes the real rate lower, perhaps by powers of ten. It's the forward rate alone, in the high-pressure limit, so a small molecule at a reactor's pressure can be far slower, and a surface far faster. The rates aren't checked against measurements, and an error of 10 kJ/mol changes one 8-fold at 300 °C. The methods share their entropies, whose error can be tenfold too, and isn't in the spread.", "200 °C": {"log10_of_the_rate_per_s": {"ωB97M-V": -21.2, "PBE0-D3(BJ)": -18.1, "r²SCAN-D4": -16.0, "ωB97M(2)": -22.1, "CCSD(T)": -22.4}, "spread_across_methods_in_powers_of_ten": 6.3, "in_ωB97M-V": {"set_by": "the products' parting", "ΔH_kJ_per_mol": 368, "log10_of_the_prefactor_of_exp(−ΔH/RT)_per_s": 19.4}}, "300 °C": {"log10_of_the_rate_per_s": {"ωB97M-V": -14.1, "PBE0-D3(BJ)": -11.5, "r²SCAN-D4": -9.8, "ωB97M(2)": -14.9, "CCSD(T)": -15.1}, "spread_across_methods_in_powers_of_ten": 5.2, "in_ωB97M-V": {"set_by": "the products' parting", "ΔH_kJ_per_mol": 367, "log10_of_the_prefactor_of_exp(−ΔH/RT)_per_s": 19.3}}, "400 °C": {"log10_of_the_rate_per_s": {"ωB97M-V": -9.1, "PBE0-D3(BJ)": -6.9, "r²SCAN-D4": -5.5, "ωB97M(2)": -9.8, "CCSD(T)": -9.9}, "spread_across_methods_in_powers_of_ten": 4.5, "in_ωB97M-V": {"set_by": "the products' parting", "ΔH_kJ_per_mol": 366, "log10_of_the_prefactor_of_exp(−ΔH/RT)_per_s": 19.3}}}, "species": [{"species": "GeCl3(OAc)", "name": "(acetato)trichlorogermane", "formula": "C2H3Cl3GeO2", "spin": "singlet", "starts_relaxed": {"by the learned potential": 32, "by DFT, until clearly higher": 3}, "in_PBE0-D3(BJ)": {"bonds_to_the_centre": [{"ligand": "Cl", "count": 3, "distances_Å": {"Ge–Cl": 2.107}, "bond_order": 0.92, "relaxed_force_constant_N_per_m": 280, "ligand's_intrinsic_charge_e": -0.25}, {"ligand": "OAc", "count": 1, "binds": "by 1 of its 2 possible donor atoms", "distances_Å": {"Ge–O": [1.789, 2.784]}, "sum_of_those_bonds'_orders": 0.73, "relaxed_force_constant_N_per_m": 312, "ligand's_intrinsic_charge_e": -0.42}], "angles_degrees": {"Cl–Ge–Cl": [109, 113], "Cl–Ge–O": [102, 112]}, "centre's_charge_e": {"intrinsic": 1.19, "Bader": 2.12}, "dipole_moment_D": 2.43, "highest_filled_level_eV": -8.63, "orbital_gap_eV": 6.61, "zero_point_energy_kJ_per_mol": 147.2, "entropy_at_298_K_J_per_mol_K": 435, "strongest_harmonic_infrared_bands_[cm⁻¹,km/mol]": [[454, 79], [466, 89], [1272, 369], [1396, 84], [1818, 205]], "atoms_Å": "Ge 0.000 0.000 0.000; Cl 2.061 -0.100 0.425; Cl -0.386 0.373 -2.037; Cl -0.858 1.552 1.151; O -0.883 -1.435 0.601; C -0.523 -2.597 0.020; C -1.289 -3.759 0.557; O 0.325 -2.638 -0.830; H -0.966 -4.671 0.064; H -1.132 -3.835 1.634; H -2.356 -3.599 0.396"}}, {"species": "GeCl3", "name": "germanium trichloride", "formula": "Cl3Ge", "spin": "doublet", "⟨S²⟩_in_ωB97M-V": 0.754, "starts_relaxed": {"by the learned potential": 16, "by DFT, until clearly higher": 3}, "in_PBE0-D3(BJ)": {"bonds_to_the_centre": [{"ligand": "Cl", "count": 3, "distances_Å": {"Ge–Cl": 2.149}, "bond_order": 0.96, "relaxed_force_constant_N_per_m": 230, "ligand's_intrinsic_charge_e": -0.26}], "angles_degrees": {"Cl–Ge–Cl": [109]}, "centre's_charge_e": {"intrinsic": 0.78, "Bader": 1.49}, "centre's_intrinsic_spin_population": 0.59, "dipole_moment_D": 1.15, "highest_filled_level_eV": -7.64, "orbital_gap_eV": 2.95, "zero_point_energy_kJ_per_mol": 9.8, "entropy_at_298_K_J_per_mol_K": 336, "strongest_harmonic_infrared_bands_[cm⁻¹,km/mol]": [[128, 3], [162, 4], [379, 9], [418, 183]], "atoms_Å": "Ge 0.000 0.000 0.000; Cl 1.586 -1.138 -0.899; Cl 0.638 2.044 0.179; Cl -0.378 -0.783 1.965"}}, {"species": "OAc", "name": "the neutral radical of the acetato ligand", "formula": "C2H3O2", "smiles": "CC([O])=O", "spin": "doublet", "⟨S²⟩_in_ωB97M-V": 0.757}], "notes_on_the_results": {"doubts": ["The DFT code warned of OAc in CCSD(T) (other roots, reference not lowest), so that method's value is less sure."]}, "run_times": ["search over shapes, conformers and spins, with the learned potential OrbMol-v2, 3 runs (4 to 11 atoms): 15 to 70 s each on 4 vCPUs (AMD EPYC).", "PBE0-D3(BJ) relaxations and vibrations, in the DFT code (11 atoms): 258 s on 8 vCPUs (AMD EPYC).", "single points in four functionals, with PBE0's charges and bond orders, in the DFT code (11 atoms): 86 s on 8 vCPUs (AMD EPYC).", "PBE0-D3(BJ) relaxations and vibrations, in the DFT code, 2 runs (4 to 7 atoms): 73 to 241 s each on 4 vCPUs (AMD EPYC).", "single points in four functionals, with PBE0's charges and bond orders, in the DFT code, 2 runs (4 to 7 atoms): 21 to 41 s each on 4 vCPUs (AMD EPYC).", "CCSD(T) in a triple-zeta basis, and MP2 in a quadruple-zeta one, in the DFT code (11 atoms): 190 s on 16 vCPUs (AMD EPYC).", "CCSD(T) in a triple-zeta basis, and MP2 in a quadruple-zeta one, in the DFT code, 3 runs (4 to 7 atoms): 48 to 77 s each on 8 vCPUs (AMD EPYC, Intel Xeon).", "PBE0-D3(BJ) single points of the two unrelaxed fragments, in the DFT code (4 atoms): 12 s on 4 vCPUs (AMD EPYC)."]}